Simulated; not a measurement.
{"formula": "La4Ge3S12", "space_group": "R3c", "property": "surface energy and band edges", "of": {"face": "(1 1 -2 0)", "termination": "half a plane of La2S2, with S at 0.28 Å beneath it as cut"}, "method": {"name": "r²SCAN on a slab", "program": "dft"}, "notes": ["The cut leaves half of one plane on each side, and a face that ends in a whole plane can have very different values.", "The cut breaks 15.2 La–S (2.93 to 3.59 Å) bonds per nm², for the two new faces together.", "The slab is bare and stoichiometric. A learned potential (PET-OMat) chose its cut and starting positions, from which r²SCAN relaxed it, with its middle held.", "The remaining notes are on the crystal's structure and ground state.", "The gap in r²SCAN is typically 20 to 30% too narrow, by our tests."], "caution": "Some of these results are doubtful; see the notes after them.", "structure": {"cell": {"a": 19.599, "c": 8.142}, "sites": [["La", "6a", 0, 0, 0], ["La", "18b", 0.0032, 0.2311, 0.2056], ["Ge", "18b", 0.1462, 0.4667, 0.3222], ["S", "18b", 0.0633, 0.3946, 0.5182], ["S", "18b", 0.0857, 0.2011, 0.501], ["S", "18b", 0.1242, 0.0606, 0.7506], ["S", "18b", 0.1539, 0.3794, 0.1645]], "relaxed_in": "r²SCAN", "starting_structure": "a calculated one from the Materials Project", "slab": {"atoms": 114, "thickness_A": 29.4, "surface_cell": {"a": 8.14, "b": 11.64, "gamma": 76.5}}}, "values": {"surface_energy_J_per_m2": null, "ionisation_energy_eV": null, "electron_affinity_eV": null}, "ground_state": {"method": "r²SCAN", "program": "dft", "energy_above_hull_meV_per_atom": 0, "magnetic_order": "none"}, "notes_on_the_results": {"notes": ["More than 3.5 Å below the face, neighbouring atoms move 0.5 Å against each other as the slab relaxes, so it may no longer be a piece of this crystal. So its figures are unreliable, and none is given as a value."], "on_the_method": {"known_error": "None applies, since it gives no value."}}, "run_times": {"this_property": ["The learned potential PET-OMat, first guess at the structure, which DFT may not use (38 atoms): 9 s on 4 vCPUs (AMD EPYC).", "The learned potential PET-OMat, screening and relaxations of candidate slabs, 6 runs: from 87 s (at most 128 atoms, 1 face) to 8.2 min (at most 128 atoms, 11 faces) on 16 vCPUs (AMD EPYC), summing to 22 min.", "r²SCAN relaxation in a fixed cell, 7 runs (cell with vacuum): from 40 s (76 atoms, 4 k-points, 5 steps) to 2.1 min (114 atoms, 4 k-points, 8 steps) on 16 vCPUs (AMD EPYC), summing to 9.5 min.", "r²SCAN single point, 30 runs: from 22 s (76 atoms, 4 k-points, cell with vacuum) to 8.1 min (114 atoms, 25 k-points, cell with vacuum) on 16 vCPUs (AMD EPYC), summing to 71 min.", "r²SCAN single point, 3 runs (38 atoms): from 44 s (16 k-points) to 58 s (18 k-points) on 4 vCPUs (AMD EPYC), summing to 2.6 min.", "r²SCAN single point (190 atoms, 15 k-points, cell with vacuum): 4.0 min on 32 vCPUs (AMD EPYC).", "r²SCAN single point with band energies, 4 runs: from 13 s (38 atoms, 3×3×3 k-mesh, bands at 1 k-point) to 5.1 min (114 atoms, 6 k-points, bands at 17 k-points, cell with vacuum) on 16 vCPUs (AMD EPYC), summing to 13 min.", "HSE06 single point with band energies (38 atoms, 3×3×3 k-mesh, bands at 2 k-points): 1.7 min on 32 vCPUs (AMD EPYC).", "HSE06 single point, 2 runs (76 atoms, cell with vacuum): 2.5 min (2 k-points) and 3.3 min (4 k-points) on 16 vCPUs (AMD EPYC).", "Together these used 36 vCPU-hours.", "These runs were for 10 cuts of its faces together."]}}